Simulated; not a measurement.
{"series": "Knocking atoms off bare Si(100), with buckled dimers (p(2×2)), then modified (added HCl: 8 in the cell, or 6.8 per nm²), along the normal", "what_changes": "the kicked atoms", "about": "These values are gathered from the members' own records, and the series may have further members that aren't given here. A pair of members is compared in the methods that have both. The methods disagree on it if two put it in opposite orders, each by more than any stated margin, and it's otherwise too close to tell if one is within that margin. Signs are counted likewise. A percentage is null where the mean size is within the margin. Agreement between methods doesn't show that they're right.", "quantities": [{"quantity": "the least kick that takes it off, in eV", "methods_and_checks": ["Molecular dynamics in r²SCAN in VASP, on few k-points, with each threshold found to within 3%. Where surfaces are compared, each has one site, chosen for its few bonds to the host, and beside a foreign atom if any is. It needn't be the easiest site. A group's atoms all get the same velocity, and the threshold for a recoil of just one of them could be quite different. A sample was searched again in other functionals. Three thresholds in r²SCAN were checked against electron-beam damage. A threshold's largest part is the energy to free an atom, which was checked by 24 elements' cohesive energies, without zero-point or spin–orbit terms. In r²SCAN those are a mean of 0.36 eV (6%) off, and the differences between elements 0.51 eV (25%), of which 94% have the right sign. The three thresholds meet the marks that were set beforehand, but those differences miss theirs, of 20%, so a comparison between elemental solids is rough."], "members": [{"member": "Cl from atom 53, with 1 bond to Si", "note": "Cl₃Si leaves.", "r²SCAN": 4.69}, {"member": "H from atom 58, with 1 bond to Si", "r²SCAN": 3.79}, {"member": "Si from atom 49, with 4 bonds to Cl and Si", "note": "SiCl₃ leaves. Its own record lists doubts.", "r²SCAN": 5.27}, {"member": "SiCl₃ from atom 49, with 1 bond to Si", "r²SCAN": 4.29}, {"member": "Si₂HCl₃ from atom 50, with 2 bonds to Si", "note": "A weaker kick tears the group apart, so this doesn't show how strongly its leading atom is held. Its own record lists doubts.", "r²SCAN": 22.6}]}, {"quantity": "the frozen removal energy, in eV", "methods_and_checks": ["In VASP, on few k-points. The energy to take the kicked atoms far away with every atom frozen, theirs and the slab's, as single points on the r²SCAN structure. The slab and the free atoms are each neutral, and each the lowest that a few starting spins led to. The other methods start from r²SCAN's electronic states, and only rVV10 has long-range dispersion. Nothing relaxes, so it's more than a desorption energy. It can't be measured."], "members": [{"member": "Cl from atom 53, with 1 bond to Si", "r²SCAN": 4.43, "r²SCAN+rVV10": 4.53, "PBEsol": 4.69, "RPBE": 4.13, "HSE06": 4.42}, {"member": "H from atom 58, with 1 bond to Si", "r²SCAN": 3.45, "r²SCAN+rVV10": 3.47, "PBEsol": 3.46, "RPBE": 3.26, "HSE06": 3.44}, {"member": "Si from atom 49, with 4 bonds to Cl and Si", "note": "Its own record lists doubts.", "r²SCAN": 12.68, "r²SCAN+rVV10": 12.8, "PBEsol": 12.74, "RPBE": 11.56, "HSE06": 12.94}, {"member": "SiCl₃ from atom 49, with 1 bond to Si", "r²SCAN": 2.89, "r²SCAN+rVV10": 3.24, "PBEsol": 2.99, "RPBE": 2.37, "HSE06": 2.83}, {"member": "Si₂HCl₃ from atom 50, with 2 bonds to Si", "note": "Its own record lists doubts.", "r²SCAN": 4.99, "r²SCAN+rVV10": 5.49, "PBEsol": 4.88, "RPBE": 3.99, "HSE06": 4.82}], "agreement": {"margin": 0.1, "all methods": {"on_each_member's_sign": {"agree": 5, "disagree": 0}, "on_each_pair's_order": {"agree": 9, "disagree": 1}}, "r²SCAN+rVV10 against r²SCAN": {"on_each_member's_sign": {"agree": 5, "disagree": 0}, "on_each_pair's_order": {"agree": 10, "disagree": 0}, "mean_difference": 0.218, "mean_absolute_difference_as_percent_of_the_mean_size": 3.8, "mean_absolute_difference_in_changes_between_members_as_percent_of_their_mean_size": 5.7}, "PBEsol against r²SCAN": {"on_each_member's_sign": {"agree": 5, "disagree": 0}, "on_each_pair's_order": {"agree": 10, "disagree": 0}, "mean_difference": 0.064, "mean_absolute_difference_as_percent_of_the_mean_size": 1.9, "mean_absolute_difference_in_changes_between_members_as_percent_of_their_mean_size": 3.9}, "RPBE against r²SCAN": {"on_each_member's_sign": {"agree": 5, "disagree": 0}, "on_each_pair's_order": {"agree": 9, "disagree": 1}, "mean_difference": -0.626, "mean_absolute_difference_as_percent_of_the_mean_size": 11.0, "mean_absolute_difference_in_changes_between_members_as_percent_of_their_mean_size": 12.1}, "HSE06 against r²SCAN": {"on_each_member's_sign": {"agree": 5, "disagree": 0}, "on_each_pair's_order": {"agree": 10, "disagree": 0}, "mean_difference": 0.002, "mean_absolute_difference_as_percent_of_the_mean_size": 1.8, "mean_absolute_difference_in_changes_between_members_as_percent_of_their_mean_size": 4.3}}}]}